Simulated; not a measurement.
{"formula": "FeNi5Rh4", "space_group": "C2/m", "property": "orbital make-up of the electronic states", "method": {"name": "r²SCAN, with Löwdin's projections of the states", "program": "our DFT code", "known_error": "In our tests on 61 crystals, our DFT code and VASP agreed within 0.05 eV on a centre and 1 point on a share nine times in ten, but another choice of orbitals often changes a share by 10 to 60% of itself, and typically moves a centre by 0.1 eV, or by 0.3 for an early metal's d and 0.7 for a metal's p."}, "notes": ["Our DFT code projects the states on free atoms' orbitals, made orthogonal by Löwdin's method, and our own script averages over energy, so counts and shares are approximate.", "A shell's centre is the mean energy of the middle 80% of its filled states, over all its element's atoms, and its marks are the means around their 10% and 90% points. Its count includes its share of the bonds, so a formally empty shell has one too.", "Energies are from the Fermi level, and states are counted down to −12 eV. A shell may have gaps between its marks, so its centre is a mean and needn't be a level. Weight in a distant band can pull a mark far out, and the centre too.", "Densities of states are of both spins, and are converged to about 5%, except beside narrow peaks and in dips. Those at the Fermi level are averaged over about 0.1 eV, so beside a steep edge they take in its tail.", "The rest of the states lies in shells that aren't named, such as most elements' outer s, or in no orbital, as between the atoms. Most metals' empty p shells aren't projected on, so their neighbours' counts and shares take in part of that weight.", "The remaining notes are on the crystal's structure and ground state.", "r²SCAN puts the magnetic metals Cr, Fe and Co too low in energy beside many of their compounds, so one that has been made can seem unstable, most of all where that element is among its competing phases.", "r²SCAN can give a metal moments that are too large, or that the real one lacks, and can choose the wrong order."], "caution": "The crystal's structure or ground state is in some doubt; see the notes after the results.", "structure": {"cell": {"a": 13.241, "b": 3.658, "c": 5.171, "beta": 102.55}, "sites": [["Fe", "2a", 0, 0, 0], ["Ni", "2c", 0, 0, 0.5], ["Ni", "4i", 0.2002, 0, 0.5984], ["Ni", "4i", 0.4004, 0, 0.2075], ["Rh", "4i", 0.1997, 0, 0.0994], ["Rh", "4i", 0.4032, 0, 0.6949]], "relaxed_in": "r²SCAN", "starting_structure": "a calculated one from the Alexandria database"}, "values": {"filled_shells": {"Fe 3d": {"electrons_per_atom": 6.5, "centre_eV": -3.44, "lower_mark_eV": -5.3, "upper_mark_eV": -1.0}, "Ni 3d": {"electrons_per_atom": 8.7, "centre_eV": -2.2, "lower_mark_eV": -4.2, "upper_mark_eV": -0.7}, "Rh 4d": {"electrons_per_atom": 8.3, "centre_eV": -2.95, "lower_mark_eV": -5.2, "upper_mark_eV": -0.6}}, "states_at_the_fermi_level_per_eV_per_atom": 0.87, "mean_states_per_eV_per_atom_in_ranges_from_the_fermi_level": {"−1.5 to 0 eV": 1.7, "−0.3 to 0 eV": 1.05, "0 to 0.3 eV": 0.85, "0 to 1.5 eV": 0.81}, "shares_at_the_fermi_level_percent": {"Ni 3d": 49, "Rh 4d": 37, "Fe 3d": 5, "the rest": 9}, "states_at_the_fermi_level_per_eV_per_atom_of_its_element": {"Fe 3d": 0.39, "Ni 3d": 0.85, "Rh 4d": 0.81}}, "ground_state": {"method": "r²SCAN", "program": "our DFT code", "energy_above_hull_meV_per_atom": 35, "magnetic_order": "ferromagnetic"}, "notes_on_the_results": {"notes": ["Within 1.5 eV of the Fermi level the density of states, per eV and atom and averaged over about 0.1 eV, is highest (2.34) at −1.40 eV. Within 1.5 eV of the Fermi level it is lowest (0.64) at +1.05 eV.", "The remaining notes are on the crystal's structure and ground state.", "The ground state leaves out spin–orbit coupling, which is strong on Rh, and can change or remove the moments, and with them the order and any gap."]}, "run_times": {"this_property": ["Our DFT code, r²SCAN single point with density of states (10 atoms, 700 k-points, 4,693-point k-mesh for the density of states, spin-polarised): 2.9 min on 16 vCPUs (AMD EPYC)."]}}